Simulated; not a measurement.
{"formula": "Mn2RhGe", "space_group": "F-43m", "property": "magnetocrystalline anisotropy and orbital moments", "method": {"name": "r²SCAN with spin–orbit coupling, by second variation with a local stand-in for r²SCAN's exchange–correlation kernel in the spins' response", "program": "dft", "known_error": "We haven't tested its orbital moments against measurements."}, "notes": ["These values belong to the calculated collinear order, which may well not be the real one, and another order would have others.", "In the calculated order, spins are opposed in all of the Mn1–Mn2 pairs at 2.63 Å. An element's sites are numbered as they come in the structure. The real crystal's pattern can be another.", "Orbital moments are means over a site's atoms, within atomic spheres, in second variation, and positive where parallel to the atom's spin.", "The finest k-mesh has 729 points, with 44 empty bands and a smearing of 0.1 eV.", "The remaining notes are on the crystal's structure and ground state.", "r²SCAN can give a metal moments that are too large, or that the real one lacks, and can choose the wrong order.", "r²SCAN's large moments on Mn made several metals' volumes over 5% too large in our tests."], "caution": "The crystal's structure or ground state is in some doubt; see the notes after the results.", "structure": {"cell": {"a": 6.07}, "sites": [["Mn", "4a", 0, 0, 0], ["Mn", "4c", 0.25, 0.25, 0.25], ["Rh", "4b", 0.5, 0.5, 0.5], ["Ge", "4d", 0.75, 0.75, 0.75]], "relaxed_in": "r²SCAN", "starting_structure": "a calculated one from the Open Quantum Materials Database"}, "values": {"anisotropy_constant_MJ_per_m3": null, "spin_magnetisation_T": 0.06, "orbital_moments_μB": {"spins along a": {"Mn1": 0.011, "Mn2": 0.013, "Rh": -0.008}}}, "ground_state": {"method": "r²SCAN", "program": "dft", "energy_above_hull_meV_per_atom": 72, "magnetic_order": "ferrimagnetic", "kind_of_order_is_decided_in_this_method": false}, "notes_on_the_results": {"notes": ["Spin–orbit coupling is added to the collinear state by second variation. In r²SCAN the spin moments within atomic spheres are Mn1 −3.63, Mn2 3.81, Ge 0.05 μB.", "The crystal and its order are cubic, so to second order in the coupling no direction is favoured. The fourth-order constant that is left isn't calculated. In a metal it is usually some hundredths of a MJ/m³, but can be much more where an atom has a large orbital moment.", "The remaining notes are on the crystal's structure and ground state.", "The magnetic order is undecided, since the lowest states are too close to rank with confidence."]}, "run_times": {"this_property": ["r²SCAN single point with force-theorem magnetic anisotropy (4 atoms, 9×9×9 k-mesh, spin-polarised): 18 s on 4 vCPUs (AMD EPYC)."]}}